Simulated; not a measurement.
{"formula": "Ti5Pd4Pt", "space_group": "P4/mmm", "property": "altermagnetism and spin splitting", "method": {"name": "r²SCAN", "program": "dft", "known_error": "Its classing of a given order agreed with a second analysis for all 137 antiferromagnets in our tests, so it is as sure as the calculated order and structure."}, "notes": ["In the calculated order, spins are parallel out to 2.83 Å, and opposed in all of the Ti3–Ti3 pairs at 3.84 Å and in all of the Ti1–Ti2 pairs at 3.85 Å. An element's sites are numbered as they come in the structure. The real crystal's pattern can be another.", "The values leave out spin–orbit coupling.", "The remaining notes are on the crystal's structure and ground state.", "r²SCAN can give a metal moments that are too large, or that the real one lacks, and can choose the wrong order."], "caution": "The crystal's structure or ground state is in some doubt; see the notes after the results.", "structure": {"cell": {"a": 2.828, "c": 19.285}, "sites": [["Ti", "1a", 0, 0, 0], ["Ti", "2g", 0, 0, 0.1998], ["Ti", "2g", 0, 0, 0.4006], ["Pd", "2h", 0.5, 0.5, 0.1002], ["Pd", "2h", 0.5, 0.5, 0.2995], ["Pt", "1d", 0.5, 0.5, 0.5]], "relaxed_in": "r²SCAN", "starting_structure": "a calculated one from the Alexandria database"}, "values": {"is_altermagnet": false, "largest_spin_moment_within_a_sphere_μB": 0.65}, "ground_state": {"method": "r²SCAN", "program": "dft", "energy_above_hull_meV_per_atom": 32, "magnetic_order": "antiferromagnetic", "kind_of_order_is_decided_in_this_method": false}, "notes_on_the_results": {"notes": ["It isn't an altermagnet, since a translation takes one spin's atoms to the other's, which makes the two spins' bands the same at every k-point. None of the orders that were searched is one.", "The remaining notes are on the crystal's structure and ground state.", "The magnetic order is undecided, since the lowest states are too close to rank with confidence."]}}